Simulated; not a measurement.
{"formula": "Y5Pt4", "space_group": "Pnma", "property": "orbital make-up of the electronic states", "method": {"name": "r²SCAN, with Löwdin's projections of the states", "program": "our DFT code", "known_error": "In our tests on 61 crystals, our DFT code and VASP agreed within 0.05 eV on a centre and 1 point on a share nine times in ten, but another choice of orbitals often changes a share by 10 to 60% of itself, and typically moves a centre by 0.1 eV, or by 0.3 for an early metal's d and 0.7 for a metal's p."}, "notes": ["Our DFT code projects the states on free atoms' orbitals, made orthogonal by Löwdin's method, and our own script averages over energy, so counts and shares are approximate.", "A shell's centre is the mean energy of the middle 80% of its filled states, over all its element's atoms, and its marks are the means around their 10% and 90% points. Its count includes its share of the bonds, so a formally empty shell has one too.", "Energies are from the Fermi level, and states are counted down to −12 eV, or −17 for Y 4d. A shell may have gaps between its marks, so its centre is a mean and needn't be a level. Weight in a distant band can pull a mark far out, and the centre too.", "Densities of states are of both spins, and are converged to about 5%, except beside narrow peaks and in dips. Those at the Fermi level are averaged over about 0.1 eV, so beside a steep edge they take in its tail.", "The rest of the states lies in shells that aren't named, such as most elements' outer s, or in no orbital, as between the atoms. Most metals' empty p shells aren't projected on, so their neighbours' counts and shares take in part of that weight.", "The d shell of Y is wide enough to take in part of the neighbours' states, so its weight in the filled states and at the Fermi level can be too high.", "These states are calculated without spin–orbit coupling, which would split Pt 5d."], "values": {"filled_shells": {"Y 4d": {"electrons_per_atom": 2.0, "centre_eV": -2.7, "lower_mark_eV": -4.7, "upper_mark_eV": -0.3}, "Pt 5d": {"electrons_per_atom": 9.0, "centre_eV": -3.63, "lower_mark_eV": -4.5, "upper_mark_eV": -2.6}}, "states_at_the_fermi_level_per_eV_per_atom": 0.71, "mean_states_per_eV_per_atom_in_ranges_from_the_fermi_level": {"−1.5 to 0 eV": 0.44, "−0.3 to 0 eV": 0.65, "0 to 0.3 eV": 0.81, "0 to 1.5 eV": 0.97}, "shares_at_the_fermi_level_percent": {"Y 4d": 67, "Pt 5d": 8, "the rest": 25}, "states_at_the_fermi_level_per_eV_per_atom_of_its_element": {"Y 4d": 0.85, "Pt 5d": 0.13}}, "structure": {"cell": {"a": 7.506, "b": 14.614, "c": 7.574}, "sites": [["Y", "4c", 0.1794, 0.25, 0.0117], ["Y", "8d", 0.0044, 0.5934, 0.6811], ["Y", "8d", 0.1585, 0.6216, 0.1671], ["Pt", "4c", 0.0457, 0.25, 0.6132], ["Pt", "4c", 0.3105, 0.25, 0.3601], ["Pt", "8d", 0.1816, 0.0418, 0.9677]], "relaxed_in": "r²SCAN", "starting_structure": "a calculated one from the Materials Project"}, "ground_state": {"method": "r²SCAN", "program": "our DFT code", "energy_above_hull_meV_per_atom": 9, "magnetic_order": "none"}, "notes_on_the_results": {"notes": ["Within 1.5 eV of the Fermi level the density of states, per eV and atom and averaged over about 0.1 eV, is highest (1.17) at +0.75 eV. Within 1.5 eV of the Fermi level it is lowest (0.24) at −1.25 eV."]}, "run_times": {"this_property": ["Our DFT code, r²SCAN single point with density of states (36 atoms, 75 k-points, 405-point k-mesh for the density of states): 3.3 min on 16 vCPUs (AMD EPYC)."]}}